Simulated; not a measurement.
{"material": "amorphous Ti₀.₆Si₀.₄O₂ on Si", "family": "amorphous insulators on silicon, germanium and other cubic channels", "design": {"channel": "Si", "host": "Ti", "guest": "Si", "share": 0.4, "nitrogen": 0}, "what": "one cell of amorphous Ti₀.₆Si₀.₄O₂", "formula": "Ti21O70Si14", "method": "Quenched from the melt with the learned potential PET-MAD, which also gave the vibrations, and relaxed with its cell in r²SCAN (our DFT code). The gap with vibrations is from one snapshot, so its difference from the gap at rest is noisy. A gap is at Γ. It passes over one filled level for every 20 anions, and up to as many empty ones that are spread over fewer than ten atoms. The optical permittivity is from r²SCAN in VASP.", "check_against_measurements": {"summary": "This method failed its check, against internal photoemission from one group on 12 channels and photoemission from seven groups on silicon. Between channels, a change in the insulator's conduction edge over the channel's valence edge was 0.68 eV off (root mean square), where 0.5 was allowed and predicting no change gives 0.70. A change of insulator was 0.69 eV off for electrons, against 0.64, and 0.87 for holes, against 0.92. Without silica, both were about twice as far off as predicting no change. Against internal photoemission, the conduction edges of insulators other than silica lay 0.5 eV too low on silicon, on average, and 0.5 eV too high on germanium. Barriers for holes were 0.7 eV too high on average, and Al₂O₃'s and HfO₂'s on silicon 0.9 to 2.3 eV too high. Nine of the alloy channels weren't compared, SiGe among them. The channel's gap, which the barrier for electrons subtracts, is unchecked, as are the density, the permittivity and the bonds.", "properties": {}}, "caveats": ["By our own rule, a cell is partly crystallised if its cations' strongest Bragg peak is over half a perfect crystal's. Glassy ones have 0.15 to 0.4 of it, and some lie between.", "The hybrid's gaps of these glasses can miss those of real films by about 2 eV either way. Silica's is 9.9 eV against a measured 8.9 (Afanas'ev and Stesmans, 2000)."], "quench_ps": 13.8, "partly_crystallised": false, "density_g_cm3": 2.5, "optical_permittivity_zz": 3.046, "gap_ev": {"r2scan": 3.782, "hse06": 5.032, "dielectric_dependent_pbe0": 6.604, "dielectric_dependent_pbe0_with_vibrations": 6.548}, "cations": {"Si": {"anions_around": 4.0, "median_bond_angstrom": 1.622}, "Ti": {"anions_around": 4.524, "median_bond_angstrom": 1.824}}, "largest_force_left_ev_angstrom": 0.016, "structure_from_learned_potential": {"lattice_angstrom": [[11.837, 0.0, 0.0], [0.0, 11.837, 0.0], [0.0, 0.0, 11.837]], "sites_fractional": [["Ti", 0.7247, 0.1537, 0.5455], ["O", 0.7134, 0.4494, 0.2323], ["Ti", 0.255, 0.2549, 0.6091], ["Ti", 0.2339, 0.4932, 0.883], ["Si", 0.6174, 0.5213, 0.2964], ["O", 0.2725, 0.4023, 0.5713], ["O", 0.1224, 0.6231, 0.2149], ["Ti", 0.3358, 0.9914, 0.6399], ["Ti", 0.5586, 0.2851, 0.7133], ["O", 0.5568, 0.6846, 0.629], ["Ti", 0.0739, 0.9217, 0.6464], ["O", 0.1959, 0.0167, 0.722], ["O", 0.5027, 0.4531, 0.2672], ["O", 0.6429, 0.8676, 0.8016], ["O", 0.8605, 0.9538, 0.004], ["O", 0.6084, 0.6506, 0.2501], ["O", 0.9877, 0.0388, 0.7377], ["Si", 0.3748, 0.2459, 0.8863], ["O", 0.2983, 0.8964, 0.9627], ["O", 0.4173, 0.9612, 0.7777], ["O", 0.3499, 0.1328, 0.5825], ["Ti", 0.9167, 0.3633, 0.9596], ["O", 0.9424, 0.8478, 0.6205], ["Si", 0.8043, 0.8318, 0.0358], ["Si", 0.3713, 0.9929, 0.9019], ["O", 0.1387, 0.21, 0.5216], ["Ti", 0.8951, 0.7818, 0.4928], ["O", 0.403, 0.2893, 0.761], ["O", 0.3011, 0.4927, 0.1855], ["O", 0.8828, 0.8968, 0.3925], ["O", 0.3589, 0.6909, 0.6893], ["O", 0.3424, 0.5285, 0.4031], ["O", 0.8374, 0.4573, 0.8647], ["O", 0.6657, 0.8437, 0.038], ["Si", 0.1068, 0.1078, 0.435], ["O", 0.1189, 0.1525, 0.9578], ["O", 0.4786, 0.7683, 0.4171], ["Ti", 0.3991, 0.8046, 0.0463], ["Si", 0.2294, 0.5978, 0.1346], ["O", 0.7715, 0.1544, 0.4006], ["O", 0.2066, 0.6203, 0.554], ["O", 0.5706, 0.1351, 0.7586], ["Si", 0.2198, 0.6749, 0.6793], ["Si", 0.8878, 0.138, 0.754], ["O", 0.9715, 0.2309, 0.8102], ["Ti", 0.2884, 0.1952, 0.2485], ["O", 0.8058, 0.7348, 0.9391], ["O", 0.4795, 0.2436, 0.9737], ["Si", 0.8447, 0.4177, 0.2178], ["O", 0.6143, 0.2584, 0.5728], ["O", 0.0946, 0.9917, 0.509], ["O", 0.6646, 0.8971, 0.3007], ["O", 0.6928, 0.017, 0.6037], ["Ti", 0.1083, 0.1371, 0.8056], ["Ti", 0.5163, 0.1263, 0.0672], ["O", 0.6663, 0.1186, 0.0717], ["O", 0.8434, 0.186, 0.6351], ["O", 0.1768, 0.579, 0.7697], ["O", 0.075, 0.3725, 0.9714], ["O", 0.1941, 0.2509, 0.1392], ["Ti", 0.4838, 0.5856, 0.7536], ["O", 0.3189, 0.1197, 0.8899], ["O", 0.8488, 0.81, 0.1644], ["O", 0.3765, 0.5254, 0.8587], ["Ti", 0.7999, 0.0952, 0.9978], ["Si", 0.7227, 0.4832, 0.7948], ["O", 0.658, 0.3606, 0.8003], ["O", 0.8493, 0.0658, 0.2152], ["O", 0.512, 0.4693, 0.6749], ["O", 0.2089, 0.1025, 0.3419], ["O", 0.498, 0.9263, 0.5996], ["Ti", 0.0403, 0.5769, 0.3365], ["O", 0.191, 0.5629, 0.0081], ["Si", 0.2371, 0.5049, 0.4886], ["Si", 0.1597, 0.272, 0.01], ["O", 0.7642, 0.7051, 0.511], ["Si", 0.8726, 0.1651, 0.3087], ["O", 0.8707, 0.2886, 0.2534], ["Ti", 0.4413, 0.7871, 0.5621], ["O", 0.9155, 0.5023, 0.2979], ["O", 0.1472, 0.7896, 0.6912], ["O", 0.8827, 0.4369, 0.0884], ["Ti", 0.8101, 0.9209, 0.2648], ["O", 0.274, 0.3262, 0.9423], ["O", 0.4161, 0.1372, 0.1862], ["Ti", 0.592, 0.9862, 0.7166], ["O", 0.492, 0.7357, 0.9455], ["O", 0.4654, 0.8511, 0.1772], ["O", 0.8761, 0.2255, 0.0135], ["O", 0.4799, 0.0013, 0.9869], ["O", 0.1273, 0.4758, 0.4118], ["O", 0.7896, 0.1, 0.8409], ["O", 0.7513, 0.5177, 0.6645], ["Si", 0.3707, 0.4498, 0.2945], ["O", 0.9926, 0.1412, 0.3694], ["O", 0.3049, 0.8706, 0.5546], ["Ti", 0.5548, 0.7917, 0.2838], ["O", 0.308, 0.7066, 0.117], ["O", 0.333, 0.3203, 0.3224], ["O", 0.1829, 0.2538, 0.7446], ["Ti", 0.6474, 0.757, 0.9071], ["O", 0.636, 0.5223, 0.4323], ["O", 0.6351, 0.588, 0.8374], ["Ti", 0.6702, 0.5975, 0.5611], ["O", 0.9986, 0.6888, 0.4299]]}, "structure_after_r2scan": {"lattice_angstrom": [[12.266, 0.524, 0.207], [0.524, 11.344, 0.092], [0.207, 0.092, 12.049]], "sites_fractional": [["Ti", 0.7324, 0.1655, 0.5577], ["O", 0.7159, 0.4359, 0.2617], ["Ti", 0.2248, 0.2618, 0.5949], ["Ti", 0.2813, 0.49, 0.8661], ["Si", 0.6113, 0.5167, 0.3086], ["O", 0.2654, 0.4049, 0.5532], ["O", 0.1253, 0.5994, 0.1918], ["Ti", 0.3338, 0.0032, 0.6514], ["Ti", 0.5501, 0.303, 0.7223], ["O", 0.5722, 0.697, 0.6277], ["Ti", 0.0745, 0.921, 0.6463], ["O", 0.1929, 0.0243, 0.7187], ["O", 0.5058, 0.4477, 0.2792], ["O", 0.642, 0.8696, 0.8056], ["O", 0.8532, 0.9404, 0.0111], ["O", 0.6037, 0.6472, 0.2491], ["O", 0.9904, 0.041, 0.7394], ["Si", 0.3712, 0.2496, 0.8996], ["O", 0.3062, 0.9064, 0.97], ["O", 0.4169, 0.9412, 0.7761], ["O", 0.3402, 0.1514, 0.591], ["Ti", 0.9059, 0.3573, 0.9713], ["O", 0.9592, 0.8405, 0.6113], ["Si", 0.7966, 0.8192, 0.046], ["Si", 0.382, 0.9892, 0.8986], ["O", 0.1201, 0.2128, 0.509], ["Ti", 0.9004, 0.7804, 0.4909], ["O", 0.3976, 0.3354, 0.7968], ["O", 0.3212, 0.4778, 0.1653], ["O", 0.8444, 0.9009, 0.4065], ["O", 0.3716, 0.6938, 0.6687], ["O", 0.3262, 0.5318, 0.379], ["O", 0.8287, 0.4472, 0.8653], ["O", 0.6624, 0.8457, 0.0464], ["Si", 0.1078, 0.1, 0.4291], ["O", 0.13, 0.1484, 0.9496], ["O", 0.4856, 0.7802, 0.4133], ["Ti", 0.3937, 0.7972, 0.0518], ["Si", 0.236, 0.5816, 0.1146], ["O", 0.7856, 0.1703, 0.4155], ["O", 0.2125, 0.6356, 0.542], ["O", 0.5461, 0.1403, 0.7616], ["Si", 0.2391, 0.675, 0.6662], ["Si", 0.887, 0.1444, 0.762], ["O", 0.9626, 0.2354, 0.8209], ["Ti", 0.2922, 0.1812, 0.2472], ["O", 0.8002, 0.7199, 0.9503], ["O", 0.4617, 0.24, 0.9935], ["Si", 0.8424, 0.4169, 0.2225], ["O", 0.6158, 0.2717, 0.587], ["O", 0.1033, 0.9844, 0.5106], ["O", 0.6474, 0.9099, 0.2873], ["O", 0.7001, 0.0239, 0.6142], ["Ti", 0.1046, 0.1463, 0.8025], ["Ti", 0.5156, 0.1105, 0.0715], ["O", 0.6609, 0.1156, 0.0724], ["O", 0.8419, 0.1977, 0.6463], ["O", 0.2154, 0.5659, 0.7511], ["O", 0.0521, 0.3628, 0.0038], ["O", 0.1986, 0.2324, 0.1379], ["Ti", 0.4949, 0.6041, 0.7505], ["O", 0.3307, 0.1231, 0.8718], ["O", 0.8361, 0.7957, 0.1736], ["O", 0.4011, 0.5629, 0.8668], ["Ti", 0.7924, 0.0913, 0.9976], ["Si", 0.7207, 0.4738, 0.7952], ["O", 0.6529, 0.3545, 0.808], ["O", 0.8394, 0.0616, 0.2286], ["O", 0.5129, 0.4752, 0.6793], ["O", 0.2143, 0.0929, 0.3439], ["O", 0.5059, 0.9418, 0.5948], ["Ti", 0.0362, 0.578, 0.3127], ["O", 0.209, 0.5502, 0.9884], ["Si", 0.23, 0.5152, 0.4718], ["Si", 0.1541, 0.2666, 0.0162], ["O", 0.7879, 0.6875, 0.5157], ["Si", 0.8775, 0.1584, 0.3153], ["O", 0.8882, 0.2834, 0.2537], ["Ti", 0.455, 0.8017, 0.557], ["O", 0.9152, 0.5062, 0.2853], ["O", 0.1617, 0.7925, 0.6971], ["O", 0.8512, 0.4398, 0.0904], ["Ti", 0.7931, 0.917, 0.2698], ["O", 0.2589, 0.3258, 0.9485], ["O", 0.4176, 0.1079, 0.1903], ["Ti", 0.5898, 0.9905, 0.7123], ["O", 0.5017, 0.7399, 0.957], ["O", 0.45, 0.8498, 0.1775], ["O", 0.8693, 0.214, 0.0223], ["O", 0.4877, 0.999, 0.9743], ["O", 0.1199, 0.4896, 0.4091], ["O", 0.7907, 0.1032, 0.8442], ["O", 0.7471, 0.4978, 0.6633], ["Si", 0.3752, 0.4414, 0.2833], ["O", 0.997, 0.1152, 0.3613], ["O", 0.318, 0.8886, 0.5572], ["Ti", 0.55, 0.7991, 0.2758], ["O", 0.2991, 0.6999, 0.1089], ["O", 0.3395, 0.3092, 0.3125], ["O", 0.167, 0.268, 0.7369], ["Ti", 0.6488, 0.7582, 0.9158], ["O", 0.6251, 0.5313, 0.4413], ["O", 0.6374, 0.5922, 0.8325], ["Ti", 0.6823, 0.5967, 0.5602], ["O", 0.9992, 0.708, 0.3944]]}, "run_times": ["r²SCAN and HSE06 on the channel's crystal in our DFT code (8 atoms): 26 s on 16 vCPUs (Intel Xeon).", "melt, quench and vibrations of the glass with PET-MAD, 6 runs (105 atoms): 3,016 to 3,149 s each on 4 vCPUs (AMD EPYC).", "r²SCAN relaxation of the glass in our DFT code, 6 runs (105 atoms): 225 to 812 s each on 16 vCPUs (AMD EPYC, Intel Xeon).", "levels of the glass in our DFT code, once with HSE06 and twice with dielectric-dependent PBE0, 6 runs (105 atoms): 251 to 456 s each on 16 vCPUs (AMD EPYC, Intel Xeon).", "melt and quench of the insulator on the channel with PET-MAD, 10 runs (224 atoms): 830 to 1,392 s each on 16 vCPUs (AMD EPYC, Intel Xeon).", "r²SCAN relaxation of the stack in our DFT code, 10 runs (224 atoms): 126 to 405 s each on 16 vCPUs (Intel Xeon)."]}